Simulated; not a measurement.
{"formula": "Sc12Ni6Al", "space_group": "Im-3", "property": "magnetic moments under pressure", "method": {"name": "r²SCAN, from cells of slightly less and more volume with the shape and atoms relaxed, at 0 K", "program": "dft", "known_error": "In our tests of r²SCAN on three strongly magnetic metals, the net moment's fall with pressure was within 12% of the measured one in two of them, but three times too small in YFe₂, and in 29 crystals whose d ln m/d ln V was 1 or more, another meta-GGA found no magnetic order in half, and typically differed by a factor of two in the rest."}, "caution": "The crystal's structure or ground state is in some doubt; see the notes after the results.", "structure": {"cell": {"a": 8.983}, "sites": [["Sc", "24g", 0, 0.1885, 0.2964], ["Ni", "12e", 0.1295, 0, 0.5], ["Al", "2a", 0, 0, 0]], "relaxed_in": "r²SCAN", "starting_structure": "a calculated one from the Alexandria database"}, "values": {"log_moment_slope_with_log_volume": 0.59, "hydrostatic_bulk_modulus_GPa": 81.3}, "ground_state": {"method": "r²SCAN", "program": "dft", "energy_above_hull_meV_per_atom": 22, "magnetic_order": "ferromagnetic", "kind_of_order_is_decided_in_this_method": false}, "notes_on_the_results": {"notes": ["With 2% less and more volume (steps of 0.02 in ln V), and the shape and atoms relaxed, in the same magnetic order, the pressure changes by +1.69 and −1.56 GPa, which is a bulk modulus of 81.3 GPa.", "The integral of the spin density's size, which is 0.12 μB per atom, changes by −1.26% when squeezed and by +1.10% when stretched, so d ln m/d ln V is 0.59. The net moment changes by −0.037 and +0.034 μB per formula unit.", "The remaining notes are on the crystal's structure and ground state.", "The magnetic order is undecided, since the lowest states are too close to rank with confidence. DFT often gives a metal weak moments that the real one lacks, so this one's may not be real."]}, "run_times": {"this_property": ["r²SCAN relaxation in a fixed cell, 3 runs (19 atoms, 256 k-points, spin-polarised): from 30 s (2 steps) to 70 s (5 steps) on 16 vCPUs (AMD EPYC), summing to 2.6 min."]}}